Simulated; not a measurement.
{"formula": "V4CoPt5", "space_group": "Pmmm", "property": "electric field gradients and quadrupole couplings", "method": {"name": "r²SCAN", "program": "dft", "known_error": "These runs use the DFT code's usual PAW data, as the ground state did."}, "notes": ["The gradients are for atoms at rest. Vzz is the tensor's principal value of largest size. A coupling is the size of eQVzz/h, for the isotope's tabulated quadrupole moment Q (Stone, IAEA, INDC(NDS)-0833, 2021). A site's number counts its element's sites in the structure's order.", "Spin–orbit coupling is left out, which can move the gradients at and beside Pt. In our tests it moved some heavy elements' by next to nothing, and Bi's in Bi₂Se₃ by over half.", "The gradients are those of the magnetic state, whose order, uneven filling of the orbitals or slight distortion can give a site a gradient or an asymmetry that the structure's symmetry forbids. Where it makes a site's atoms differ, the largest is given. An NQR line leaves out the hyperfine field of that order, which would split it.", "The remaining notes are on the crystal's structure and ground state.", "r²SCAN puts the magnetic metals Cr, Fe and Co too low in energy beside many of their compounds, so one that has been made can seem unstable, most of all where that element is among its competing phases.", "r²SCAN can give a metal moments that are too large, or that the real one lacks, and can choose the wrong order."], "caution": "Some of these results are doubtful; see the notes after them.", "structure": {"cell": {"a": 2.702, "b": 3.846, "c": 13.533}, "sites": [["V", "2q", 0, 0, 0.1966], ["V", "2q", 0, 0, 0.3982], ["Co", "1a", 0, 0, 0], ["Pt", "1h", 0.5, 0.5, 0.5], ["Pt", "2t", 0.5, 0.5, 0.0981], ["Pt", "2t", 0.5, 0.5, 0.2992]], "relaxed_in": "r²SCAN", "starting_structure": "a calculated one from the Alexandria database"}, "values": {"sites": {"V1": {"Vzz_1e21_V_per_m2": 2.82, "asymmetry": 0.94, "isotope": "51V", "quadrupole_coupling_size_MHz": 3.55, "highest_NQR_line_MHz": 0.689}, "V2": {"Vzz_1e21_V_per_m2": -1.47, "asymmetry": 0.94, "isotope": "51V", "quadrupole_coupling_size_MHz": 1.85, "highest_NQR_line_MHz": 0.359}, "Co": {"Vzz_1e21_V_per_m2": -1.42, "asymmetry": 0.76, "isotope": "59Co", "quadrupole_coupling_size_MHz": 14.4, "highest_NQR_line_MHz": 2.9}, "Pt1": {"Vzz_1e21_V_per_m2": 5.22, "asymmetry": 0.29, "Vzz_axis": "along c (towards a neighbouring Pt)"}, "Pt2": {"Vzz_1e21_V_per_m2": 4.8, "asymmetry": 0.8, "Vzz_axis": "along b"}, "Pt3": {"Vzz_1e21_V_per_m2": 3.98, "asymmetry": 0.78, "Vzz_axis": "along c (towards a neighbouring Pt)"}}}, "ground_state": {"method": "r²SCAN", "program": "dft", "energy_above_hull_meV_per_atom": 58, "magnetic_order": "antiferromagnetic", "kind_of_order_is_decided_in_this_method": false}, "notes_on_the_results": {"notes": ["By Löwdin's projections in the DFT code, Pt1's d orbitals hold 8.87 electrons, and dxy + dx²−y² − (dxz + dyz)/2 − dz² is +0.03, with z along the axis of Vzz; Pt2's d orbitals hold 8.93 electrons, and dxy + dx²−y² − (dxz + dyz)/2 − dz² is −0.03, with z along the axis of Vzz; Pt3's d orbitals hold 8.88 electrons, and dxy + dx²−y² − (dxz + dyz)/2 − dz² is +0.01, with z along the axis of Vzz. These counts move charge from anions to cations, so they compare only between sites with like neighbours, and to about 0.03 electron. A positive imbalance makes Vzz more positive, but uneven p orbitals, which aren't counted, often outweigh it.", "The gradient at Pt1, Pt2 and Pt3 is what is left of large parts that cancel.", "At V1, V2 and Co, a coarser mesh of k-points may change the gradient by up to a quarter, or by 0.04 × 10²¹ V/m² where it is small.", "We haven't compared a gradient at Pt1, Pt2 and Pt3 with measurement, so the known error doesn't cover it.", "Where the asymmetry is near 1, Vzz's sign and axis say little.", "The remaining notes are on the crystal's structure and ground state.", "The magnetic order is undecided, since the lowest states are too close to rank with confidence."]}, "run_times": {"this_property": ["r²SCAN single point with electric field gradients (20 atoms, 648 k-points, spin-polarised): 4.2 min on 16 vCPUs (Intel Xeon).", "r²SCAN single point with electric field gradients on a coarser k-mesh as a check (20 atoms, 315 k-points, spin-polarised): 3.2 min on 16 vCPUs (Intel Xeon).", "r²SCAN single point (20 atoms, 512 k-points, spin-polarised): 3.0 min on 16 vCPUs (Intel Xeon).", "Together these used 2.8 vCPU-hours."]}}